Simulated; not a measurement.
{"formula": "SrO", "space_group": "P6_3/mmc", "property": "Bader charges", "method": {"name": "r²SCAN, with Bader's analysis of the density", "program": "our DFT code", "known_error": "In our tests on over 100 crystals, our DFT code's and VASP's mean charges of an element differed by 0.01 e in the median, and by about 0.3 e at most, in perchlorates, where our DFT code's match a calculation with all the electrons."}, "notes": ["A Bader charge is not an oxidation state: in a salt it's usually smaller, and in an alloy it also counts how the atoms share the space.", "Our own script averages the atoms' charges, and gives any maximum of the density on a bond between two like atoms of a non-metal or metalloid to those atoms.", "The remaining notes are on the crystal's structure and ground state.", "The gap in r²SCAN is typically 20 to 30% too narrow, by our tests."], "values": {"mean_charges_e": {"Sr": 1.52, "O": -1.52}, "mean_basin_volumes_Å3": {"Sr": 17.1, "O": 17.1}}, "structure": {"cell": {"a": 3.609, "c": 48.526}, "sites": [["Sr", "2a", 0, 0, 0], ["Sr", "2c", "1/3", "2/3", 0.25], ["Sr", "4e", 0, 0, 0.1254], ["Sr", "4f", "1/3", "2/3", 0.0627], ["Sr", "4f", "1/3", "2/3", 0.6873], ["O", "4e", 0, 0, 0.2181], ["O", "4f", "1/3", "2/3", 0.1564], ["O", "4f", "1/3", "2/3", 0.5309], ["O", "4f", "1/3", "2/3", 0.5946]], "relaxed_in": "r²SCAN", "starting_structure": "a guess, made by putting other elements into another crystal's structure, and relaxing or resizing it with learned potentials"}, "ground_state": {"method": "r²SCAN", "program": "our DFT code", "energy_above_hull_meV_per_atom": 37, "magnetic_order": "none"}, "notes_on_the_results": {"notes": ["The remaining notes are on the crystal's structure and ground state.", "The crystal's relaxation began in space group Cmcm with 32 atoms in the primitive cell, and ended within 0.03 Å of the higher symmetry of space group P6_3/mmc.", "The crystal lies 37 meV per atom above another structure of this formula, a measured one (COD 7200689) in space group Fm-3m."]}, "run_times": {"this_property": ["Our DFT code, r²SCAN single point with Bader charges (32 atoms, 100 k-points): 24 s on 16 vCPUs (AMD EPYC)."]}}